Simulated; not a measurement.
{"formula": "CaMn2Bi2", "space_group": "P2_1/m", "property": "orbital make-up of the electronic states", "method": {"name": "r²SCAN, with Löwdin's projections of the states", "program": "our DFT code", "known_error": "In our tests on 61 crystals, our DFT code and VASP agreed within 0.05 eV on a centre and 1 point on a share nine times in ten, but another choice of orbitals often changes a share by 10 to 60% of itself, and typically moves a centre by 0.1 eV, or by 0.3 for an early metal's d and 0.7 for a metal's p."}, "notes": ["Our DFT code projects the states on free atoms' orbitals, made orthogonal by Löwdin's method, and our own script averages over energy, so counts and shares are approximate.", "A shell's centre is the mean energy of the middle 80% of its filled states, over all its element's atoms, and its marks are the means around their 10% and 90% points. Its count includes its share of the bonds, so a formally empty shell has one too.", "Energies are from the valence-band top, and states are counted down to −12 eV, or −17 for Bi 6s and Bi 6p. A shell may have gaps between its marks, so its centre is a mean and needn't be a level. Weight in a distant band can pull a mark far out, and the centre too.", "The shares of the highest filled and the lowest empty state are means over any states that are degenerate with them. Those within 0.3 eV can differ, since a flatter band nearby can outweigh that state.", "The rest of the states lies in shells that aren't named, such as most elements' outer s, or in no orbital, as between the atoms. Most metals' empty p shells aren't projected on, so their neighbours' counts and shares take in part of that weight.", "The empty d shell of Ca is projected on for the shares, and not for the counts.", "The d shell of Ca is wide enough to take in part of the neighbours' states, so its weight in the filled states can be too high.", "These states are calculated without spin–orbit coupling, which would split Bi 6p, and could mix or swap the make-up of the band edges.", "The remaining notes are on the crystal's structure and ground state.", "Without spin–orbit coupling, the gap in r²SCAN of a compound of Pb, Bi or Po can be far wider than the real one, as it is in PbTe and Bi₂Te₃.", "With spin–orbit coupling a gap in r²SCAN is usually too narrow, so it needn't be nearer the real one than the gap without.", "r²SCAN can choose the wrong magnetic order, or give one to a crystal that really has none."], "values": {"filled_shells": {"Mn 3d": {"electrons_per_atom": 5.5, "centre_eV": -3.77, "lower_mark_eV": -4.5, "upper_mark_eV": -1.8}, "Bi 6s": {"electrons_per_atom": 1.8, "centre_eV": -11.19, "lower_mark_eV": -11.7, "upper_mark_eV": -8.6}, "Bi 6p": {"electrons_per_atom": 4.5, "centre_eV": -2.61, "lower_mark_eV": -4.7, "upper_mark_eV": -0.9}}, "shares_within_0.3_eV_of_the_valence_band_top_percent": {"Bi 6p": 53, "Mn 3d": 33, "Ca 3d": 9, "the rest": 5}, "shares_within_0.3_eV_of_the_conduction_band_bottom_percent": {"Mn 3d": 45, "Ca 3d": 16, "Bi 6p": 12, "Bi 6s": 1, "the rest": 26}, "shares_of_the_highest_filled_state_percent": {"Bi 6p": 50, "Mn 3d": 38, "Ca 3d": 8, "the rest": 4}, "shares_of_the_lowest_empty_state_percent": {"Ca 3d": 28, "Mn 3d": 28, "Bi 6p": 20, "the rest": 24}}, "structure": {"cell": {"a": 7.609, "b": 4.389, "c": 7.949, "beta": 93.73}, "sites": [["Ca", "2e", 0.0162, 0.25, 0.2475], ["Mn", "2e", 0.4961, 0.25, 0.1825], ["Mn", "2e", 0.6205, 0.25, 0.579], ["Bi", "2e", 0.2603, 0.25, 0.6115], ["Bi", "2e", 0.7373, 0.25, 0.9193]], "relaxed_in": "r²SCAN", "starting_structure": "a calculated one from the Open Quantum Materials Database"}, "ground_state": {"method": "r²SCAN", "program": "our DFT code", "energy_above_hull_meV_per_atom": 33, "magnetic_order": "antiferromagnetic"}, "notes_on_the_results": {"notes": ["The remaining notes are on the crystal's structure and ground state.", "The crystal lies 33 meV per atom above another structure of this formula, one from the Materials Project in space group P-3m1."]}, "run_times": {"this_property": ["Our DFT code, r²SCAN single point with density of states, 2 runs (10 atoms, 112 k-points, 728-point k-mesh for the density of states, spin-polarised): 77 s to 1.7 min each on 16 vCPUs (AMD EPYC).", "Of these, the runs added for the analysis of the shells (methods run: r²SCAN) used 21 vCPU-minutes.", "Of these, the runs added for the analysis of the band edges (methods run: r²SCAN) used 27 vCPU-minutes.", "A calculation may also rest on runs that weren't added for it."]}}